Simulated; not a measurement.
{"formula": "LaNi2PN", "space_group": "Cmcm", "property": "relaxed structure and formation energy", "method": {"name": "r²SCAN", "program": "dft", "known_error": "On compounds other than oxides and halides in our tests, it missed measured formation enthalpies by 0.06 eV per atom and volumes by 1.6% on average. Its competing phases and elements may have used any of our builds. Put on one zero, their energies agreed within 0.13 meV per atom in nine of ten, but about one magnetic run in fifty ended in another state."}, "notes": ["A learned potential took the relaxation's first steps, and DFT finished it. No distortion of lower symmetry was looked for, except any that an order of spins or orbitals brings, so the crystal may be unstable against one.", "The hull is built from a list of measured and predicted phases of these elements, in the same method. Most of those were relaxed by a learned potential and then loosely by DFT, which in a few left the potential's cell as it was.", "In our tests the cohesive energies of 22 transition metals missed by 0.4 eV per atom on average, and a compound carries its elements' errors in proportion.", "The states at the Fermi level are averaged over about 0.1 eV.", "Our list of phases has no other structure of this formula, so none was compared."], "values": {"formation_energy_eV_per_atom": -0.938, "energy_above_hull_meV_per_atom": 101, "cohesive_energy_eV_per_atom": 5.22, "band_gap_eV": 0.0, "states_at_fermi_level_per_eV_per_atom": 0.62, "unenhanced_sommerfeld_coefficient_mJ_per_K2_per_mol_of_atoms": 1.47, "density_g_per_cm3": 7.29, "volume_Å3_per_atom": 13.72, "magnetic_order": "none", "dimensions_of_bonding": 3, "is_polar": false, "nearest_neighbours_Å": {"Ni–N": 2.01, "Ni–P": 2.31, "La–N": 2.52}, "neighbours": {"La": "4 N at 2.52 Å, 3 P (1 at 3.04 and 2 at 3.13 Å), 10 Ni (4 at 3.14, 4 at 3.30 and 2 at 3.42 Å) and 4 La (2 at 3.50 and 2 at 3.64 Å) [2 more P at 3.98 Å]", "Ni": "1 N at 2.01 Å, 3 P (1 at 2.31 and 2 at 2.32 Å), 3 Ni (2 at 2.57 and 1 at 2.61 Å) and 4 La (2 at 3.14 and 2 at 3.30 Å) [NiNP₃ tetrahedron, angles 103 to 113°]", "P": "6 Ni (2 at 2.31 and 4 at 2.32 Å) and 3 La (1 at 3.04 and 2 at 3.13 Å)", "N": "2 Ni at 2.01 Å (180° apart) and 4 La at 2.52 Å"}, "lowest_mixture_of_other_formulas": [{"formula": "LaNiPN", "space_group": "P4/nmm", "share_of_atoms": 0.8, "formation_energy_eV_per_atom": -1.299, "structure_is_from": "Alexandria"}, {"formula": "Ni", "share_of_atoms": 0.2}], "energy_above_that_mixture_meV_per_atom": 101}, "structure": {"cell": {"a": 3.637, "b": 11.182, "c": 6.744}, "sites": [["La", "4c", 0, 0.4589, 0.25], ["Ni", "8f", 0, 0.1762, 0.0563], ["P", "4c", 0, 0.7306, 0.25], ["N", "4a", 0, 0, 0]], "relaxed_in": "r²SCAN", "before_relaxation": {"source": "a calculated one from the Alexandria database", "space_group": "Cmcm", "cell": {"a": 3.643, "b": 11.194, "c": 6.796}, "sites": [["La", "4c", 0, 0.4591, 0.25], ["Ni", "8f", 0, 0.175, 0.0564], ["P", "4c", 0, 0.7306, 0.25], ["N", "4a", 0, 0, 0]]}}, "notes_on_the_results": {"notes": ["Through its 3 P and 4 N, La shares faces with 2 La, edges with 2 La and 10 Ni, and corners with 8 La and 6 Ni. Through its 3 P and 1 N, Ni shares edges with 5 La and 3 Ni, and corners with 3 La and 10 Ni (Ni–P/N–Ni 103 to 180°).", "The formation energy is relative to double hcp La, ferromagnetic fcc Ni, black P (measured enthalpies usually start from red P or else from white P, which lies higher) and N₂ molecules.", "No lower state came from starting with parallel or opposed spins."]}, "run_times": {"relaxation_and_ground_state": ["The learned potential PET-OMat, first guess at the structure, which DFT may not use (10 atoms): 8 s on 4 vCPUs (AMD EPYC).", "r²SCAN single point, 9 runs (10 atoms): from 9 s (240 k-points, light settings) to 29 s (240 k-points, spin-polarised, light settings) on 4 vCPUs, summing to 2.8 min.", "r²SCAN single point, 3 runs (spin-polarised, light settings): from 10 s (10 atoms, 240 k-points) to 14 s (20 atoms, 144 k-points) on 16 vCPUs (AMD EPYC), summing to 34 s.", "r²SCAN relaxation (10 atoms, 300 k-points, 6 steps): 9 s on 16 vCPUs (AMD EPYC).", "r²SCAN single point with band energies (10 atoms, 324 k-points, bands at 275 k-points): 11 s on 16 vCPUs (AMD EPYC).", "Together these used 26 vCPU-minutes."]}}